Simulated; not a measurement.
{"formula": "NbO(AsO4)", "space_group": "Pna2_1", "property": "band gap under pressure", "method": {"name": "r²SCAN, from cells of slightly less and more volume with the shape and atoms relaxed, at 0 K", "program": "dft", "known_error": "In our tests of r²SCAN on nine mostly stiff crystals without moments, the gap's dE/d ln V was on average 1.0 eV from the measured one and its dE/dP 7 meV per GPa, though a soft crystal's error per GPa can be many times that."}, "notes": ["The remaining notes are on the crystal's structure and ground state.", "In a wide-gap oxide of Ti, V, Nb, Ta, Mo or W, the gap in r²SCAN is typically 0 to 15% below the measured edge of absorption, by our tests."], "caution": "Some of these results are doubtful; see the notes after them.", "values": {"gap_slope_with_pressure_meV_per_GPa": null, "gap_slope_with_log_volume_eV": null, "least_direct_gap_slope_with_log_volume_eV": null, "hydrostatic_bulk_modulus_GPa": 53.8}, "structure": {"cell": {"a": 11.647, "b": 6.798, "c": 5.426}, "sites": [["Nb", "4a", 0.0591, 0.1593, 0], ["As", "4a", 0.1541, 0.4686, 0.4791], ["O", "4a", 0.0101, 0.0314, 0.2897], ["O", "4a", 0.0853, 0.6842, 0.5049], ["O", "4a", 0.1123, 0.3106, 0.6968], ["O", "4a", 0.1339, 0.3798, 0.1958], ["O", "4a", 0.2049, 0.0129, 0.0116]], "relaxed_in": "r²SCAN", "starting_structure": "a guess, made by putting other elements into another crystal's structure, and relaxing or resizing it with learned potentials"}, "ground_state": {"method": "r²SCAN", "program": "dft", "energy_above_hull_meV_per_atom": 7, "band_gap_eV": 3.34, "magnetic_order": "none"}, "notes_on_the_results": {"notes": ["With 2% less and more volume (steps of 0.02 in ln V), and the shape and atoms relaxed, the pressure changes by +1.13 and −1.03 GPa, which is a bulk modulus of 53.8 GPa. Each 1% of volume changes a by 0.17%, b by 0.41% and c by 0.42%.", "The r²SCAN gap changes by +101 meV when squeezed and by −139 meV when stretched. Those make no single slope. The squeezed side alone gives a dE/d ln V of −5.05 eV and the stretched side −6.97, and neither counts as a result.", "The least direct gap changes by +101 meV when squeezed and by −173 meV when stretched. Those make no single slope. The squeezed side alone gives a dE/d ln V of −5.04 eV and the stretched side −8.67, and neither counts as a result.", "The remaining notes are on the crystal's structure and ground state.", "The crystal lies 7 meV per atom above another structure of this formula, one from OQMD in space group P4/n."]}, "run_times": {"this_property": ["r²SCAN relaxation in a fixed cell, 6 runs (28 atoms, 108 k-points): from 31 s (1 step) to 2.2 min (6 steps) on 16 vCPUs (Intel Xeon), summing to 9.4 min.", "r²SCAN single point with band energies, 3 runs (28 atoms, 24 k-points): from 18 s to 24 s (both of those: bands at 29 k-points) on 16 vCPUs (Intel Xeon), summing to 62 s.", "Together these used 2.8 vCPU-hours."]}}